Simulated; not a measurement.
{"formula": "KCaPu2Br8", "space_group": "P2/m", "property": "magnetic ground state among collinear orders", "method": {"name": "r²SCAN+U (U = 1 eV on Pu)", "program": "dft", "known_error": "Our tests don't give its error for the magnetic order of a compound of Np or Pu, and it can choose the wrong order, or give one to a crystal that really has none."}, "notes": ["The moments are spins alone, and a site's is that within a sphere whose radius is about 0.4 of its atom's shortest bond.", "The values with spin–orbit coupling rest on a further run, with no atom moved and the spins started along c. All the others leave it out. A small change in an actinide's spin doesn't show that the coupling matters little.", "The polarisation is averaged over about 0.1 eV.", "In our tests, r²SCAN+U put plutonium's dihalides, Pu₂Cl₅ and Pu₂Br₅ 40 to 110 meV per atom below mixtures of the metal and the trihalide. That is doubtful, since a study of the phase diagram of Pu and PuCl₃ found no lower chloride (Los Alamos report LADC-5728).", "The moments on plutonium are the spins alone, without the orbital moment, which opposes the spin and is usually as large or larger. The real moments on plutonium, and their order, may be quite different, and in many such metals they vanish. With five 5f electrons plutonium's real moment is about 1 μB at most, and with six it is zero, so a larger spin here doesn't mean a larger real moment."], "caution": "Some of these results are doubtful; see the notes after them.", "values": {"magnetic_order": "ferromagnetic", "kind_of_order_is_decided_in_this_method": false, "net_moment_μB_per_formula_unit": 11.0, "magnetisation_T": 0.29, "site_moments_μB": {"Pu": 5.22}, "spin_polarisation_at_fermi_level_percent": 100, "whole_band_gap_of_the_insulating_spin_eV": 5.2, "with_spin_orbit": {"sizes_of_spin_moments_μB": {"Pu": 5.07}, "net_spin_moment_μB_per_formula_unit": 10.73}, "without_it_on_the_same_k_points": {"sizes_of_spin_moments_μB": {"Pu": 5.22}, "net_spin_moment_μB_per_formula_unit": 11.0}, "list_of_orders": [{"order": "parallel spins", "energy_meV_per_magnetic_atom": 0}, {"order": "spins opposed in none of the Pu–Pu pairs at 4.52 Å, all at 6.80 Å and none at 7.10 Å", "energy_meV_per_magnetic_atom": 0.1}, {"order": "spins opposed in none of the Pu–Pu pairs at 4.52 Å, none at 6.80 Å and all at 7.10 Å", "energy_meV_per_magnetic_atom": 0.2}, {"order": "spins opposed in none of the Pu–Pu pairs at 4.52 Å, all at 6.80 Å and all at 7.10 Å", "energy_meV_per_magnetic_atom": 0.3}, {"order": "spins opposed in all of the Pu–Pu pairs at 4.52 Å, all at 6.80 Å and none at 7.10 Å", "energy_meV_per_magnetic_atom": 7.2}]}, "structure": {"cell": {"a": 6.798, "b": 9.12, "c": 7.095, "beta": 91.32}, "sites": [["K", "1a", 0, 0, 0], ["Ca", "1b", 0, 0.5, 0], ["Pu", "2l", 0.5, 0.2523, 0.5], ["Br", "2m", 0.2676, 0, 0.6345], ["Br", "2n", 0.2589, 0.5, 0.6606], ["Br", "4o", 0.2459, 0.2739, 0.1609]], "relaxed_in": "r²SCAN+U (U = 1 eV on Pu)", "starting_structure": "a calculated one from the Alexandria database"}, "ground_state": {"method": "r²SCAN+U", "program": "dft", "energy_above_hull_meV_per_atom": 26}, "notes_on_the_results": {"notes": ["By their coarse meshes of k-points, the list's energies can be several meV off.", "The magnetic order is undecided, since the lowest states are too close to rank with confidence. One of them has opposed spins and no net moment, and the values are for another.", "This is the lowest state found from 16 collinear starts. The list's distances and energies, per Pu, are from rougher runs with fewer k-points, on the structure relaxed from parallel spins. With the full k-points, and relaxed only where that promised a gain, the best other state lies within 0.1 meV per Pu of it. The list leaves out further states, from +7.3 up.", "The electrons with a U may settle in several states, and this is the lowest that a search found in this cell.", "The ground state's Fermi level lies about 0.1 eV above a gap of about 0.9 eV, with 1 electron between them for every 12 atoms, and about 0.2 eV below a gap of about 0.7 eV, with 1 hole between them for every 12 atoms. It is a half-metal, with its gap in the minority spin.", "The crystal comes out as a metal with its U, which suits insulators: a U favours moments, and an order of charges or orbitals that would open a gap can be missed."]}}